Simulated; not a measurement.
{"formula": "Ca2VN3", "space_group": "C2/c", "property": "orbital make-up of the electronic states", "method": {"name": "r²SCAN, with Löwdin's projections of the states", "program": "our DFT code", "known_error": "In our tests on 61 crystals, our DFT code and VASP agreed within 0.05 eV on a centre and 1 point on a share nine times in ten, but another choice of orbitals often changes a share by 10 to 60% of itself, and typically moves a centre by 0.1 eV, or by 0.3 for an early metal's d and 0.7 for a metal's p."}, "notes": ["Our DFT code projects the states on free atoms' orbitals, made orthogonal by Löwdin's method, and our own script averages over energy, so counts and shares are approximate.", "A shell's centre is the mean energy of the middle 80% of its filled states, over all its element's atoms, and its marks are the means around their 10% and 90% points. Its count includes its share of the bonds, so a formally empty shell has one too.", "What a shell has below the lowest energy that is counted, as in the 2s bands of N, O and F, is left out, so its count can be short.", "Energies are from the valence-band top, and states are counted down to −12 eV. A shell may have gaps between its marks, so its centre is a mean and needn't be a level. Weight in a distant band can pull a mark far out, and the centre too.", "The shares of the highest filled and the lowest empty state are means over any states that are degenerate with them. Those within 0.3 eV can differ, since a flatter band nearby can outweigh that state.", "The rest of the states lies in shells that aren't named, such as most elements' outer s, or in no orbital, as between the atoms. Most metals' empty p shells aren't projected on, so their neighbours' counts and shares take in part of that weight.", "The empty d shell of Ca is projected on for the shares, and not for the counts.", "The d shell of Ca is wide enough to take in part of the neighbours' states, so its weight in the filled states can be too high.", "The remaining notes are on the crystal's structure and ground state.", "The gap in r²SCAN is typically 20 to 30% too narrow, by our tests."], "structure": {"cell": {"a": 5.579, "b": 10.386, "c": 11.581, "beta": 92.18}, "sites": [["Ca", "8f", 0.2287, 0.1127, 0.4229], ["Ca", "8f", 0.2409, 0.2029, 0.8526], ["V", "8f", 0.2338, 0.4999, 0.8378], ["N", "4e", 0, 0.0061, 0.25], ["N", "4e", 0, 0.5879, 0.25], ["N", "8f", 0.1777, 0.3371, 0.371], ["N", "8f", 0.2163, 0.0924, 0.0381]], "relaxed_in": "r²SCAN", "starting_structure": "a measured one from the Crystallography Open Database"}, "values": {"filled_shells": {"V 3d": {"electrons_per_atom": 3.2, "centre_eV": -2.87, "lower_mark_eV": -3.8, "upper_mark_eV": -1.6}, "N 2p": {"electrons_per_atom": 4.4, "centre_eV": -2.07, "lower_mark_eV": -3.6, "upper_mark_eV": -0.6}}, "shares_within_0.3_eV_of_the_valence_band_top_percent": {"N 2p": 88, "Ca 3d": 6, "V 3d": 2, "the rest": 3}, "shares_within_0.3_eV_of_the_conduction_band_bottom_percent": {"V 3d": 66, "N 2p": 16, "Ca 3d": 13, "the rest": 5}, "shares_of_the_highest_filled_state_percent": {"N 2p": 92, "Ca 3d": 4, "V 3d": 2, "the rest": 2}, "shares_of_the_lowest_empty_state_percent": {"V 3d": 72, "N 2p": 13, "Ca 3d": 9, "the rest": 6}}, "ground_state": {"method": "r²SCAN", "program": "our DFT code", "energy_above_hull_meV_per_atom": 0, "magnetic_order": "none"}, "run_times": {"this_property": ["Our DFT code, r²SCAN single point with density of states, 2 runs (24 atoms, 75 k-points, 605-point k-mesh for the density of states): 47 to 52 s each on 16 vCPUs (AMD EPYC).", "Of these, the runs added for the analysis of the shells (methods run: r²SCAN) used 14 vCPU-minutes.", "Of these, the runs added for the analysis of the band edges (methods run: r²SCAN) used 13 vCPU-minutes.", "A calculation may also rest on runs that weren't added for it."]}}